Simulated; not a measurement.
{"formula": "InSe", "space_group": "C2/m", "property": "electric field gradients and quadrupole couplings", "method": {"name": "r²SCAN+rVV10", "program": "dft", "known_error": "In our tests on 74 crystals, 83 quadrupole couplings of various elements lay typically 10% from the measured ones, and within 25% four times in five, though small ones can be far off."}, "notes": ["The gradients are for atoms at rest. Vzz is the tensor's principal value of largest size. A coupling is the size of eQVzz/h, for the isotope's tabulated quadrupole moment Q (Stone, IAEA, INDC(NDS)-0833, 2021).", "Spin–orbit coupling is left out, which can move the gradients at and beside In. In our tests it moved some heavy elements' by next to nothing, and Bi's in Bi₂Se₃ by over half.", "The remaining notes are on the crystal's structure and ground state.", "The gap in r²SCAN+rVV10 is typically 20 to 30% too narrow, by our tests."], "caution": "The crystal's structure or ground state is in some doubt; see the notes after the results.", "values": {"sites": {"In": {"Vzz_1e21_V_per_m2": -14.8, "asymmetry": 0.29, "Vzz_axis": "along a (towards a neighbouring In)", "isotope": "115In", "quadrupole_coupling_size_MHz": 277, "highest_NQR_line_MHz": 45.8}, "Se": {"Vzz_1e21_V_per_m2": -6.78, "asymmetry": 0.39}}}, "structure": {"cell": {"a": 11.752, "b": 4.106, "c": 4.711, "beta": 110.35}, "sites": [["In", "4i", 0.1131, 0, 0.4644], ["Se", "4i", 0.3424, 0, 0.8506]], "relaxed_in": "r²SCAN+rVV10", "starting_structure": "a calculated one from the Materials Project"}, "ground_state": {"method": "r²SCAN+rVV10", "program": "dft", "energy_above_hull_meV_per_atom": 14, "magnetic_order": "none"}, "notes_on_the_results": {"notes": ["By Löwdin's projections, In's p orbital along the axis of Vzz holds 0.68 electrons, and the two across it 0.47 each on average. These counts move charge from anions to cations, so they compare only between sites with like neighbours, and to about 0.03 electron. They can explain a change of tens of percent in a gradient, but no smaller one.", "The remaining notes are on the crystal's structure and ground state.", "The crystal lies 14 meV per atom above another structure of this formula, one from the Materials Project in space group R3m."]}, "run_times": {"this_property": ["r²SCAN+rVV10 single point with electric field gradients (4 atoms, 360 k-points): 11 s on 4 vCPUs (Intel Xeon).", "r²SCAN+rVV10 single point (4 atoms, 360 k-points): 12 s on 4 vCPUs (Intel Xeon).", "Together these used 92 vCPU-seconds."]}}